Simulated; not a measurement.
{"material": "Sb₂Te₃ on ZrNCl", "family": "stacked monolayers of unlike semiconductors", "design": {"first": "ZrNCl", "second": "Sb2Te3"}, "what": "The band offsets of one monolayer on another. The barrier for an electron is the second sheet's conduction edge less the first's, and for a hole the first's valence edge less the second's. Where a sheet's two faces are of different elements, the one named last faces the other sheet. A polar sheet's free structure may be given either way up. No sheet's stability was tested. Structures are Cartesian, in Å.", "method": "Each free sheet is relaxed in r²SCAN+rVV10 within its structure type, after a rough relaxation in PBEsol. Its band edges against the vacuum are HSE06's, with r²SCAN's shift by spin–orbit coupling. A slightly strained common cell, relaxed in r²SCAN+rVV10, adds the dipole that joining makes. It stands for a twisted or incommensurate stack, on which the spacing and binding depend. The sheets' mixing of states and screening of each other are left out, as are excitons, and an alloy is one ordered cell. All is in VASP, without spin polarisation.", "check_against_measurements": {"summary": "No barrier for electrons was scored against a measurement in this family. Five between dichalcogenides of Mo, W or Pt were missed by 0.07 eV on average (Baranowski 2017, Li 2021, Catanzaro 2023, Zhao 2024, Zhang 2025). The one that was found for another sheet, from MoS₂ into BN, is converted from two measurements for holes that disagree (Xing 2020, Huberich 2026), and the calculation is 1.3 eV under their mean. The barrier for holes failed its check, mostly through doubtful measurements that it missed by up to 2.8 eV, as from WSe₂ into SnS₂ (Zribi 2019). It was 0.4 to 0.5 eV too small into BN from three dichalcogenides (Ulstrup 2019, Sushko 2020, Magorrian 2022), and 0.4 too large from MoSe₂ into PbI₂ (Xiao 2020). From WS₂ into GaS it is 0.97 eV, against 0.58 for stoichiometric GaS and 0.92 for a sulphur-poor film (Lu 2021). The least change below is a guess from those misses. No binding energy was checked.", "properties": {"barrier for electrons": {"bar": "unchecked", "least_change_taken_as_resolved": "0.6 eV"}}, "failed": {"barrier for holes": "an error in a change of 1.12 eV, against a bar of 0.35 and 1.07 for predicting no change, mostly through three doubtful measurements among nine"}}, "caution": "Some of these results are doubtful; see the notes after them.", "first": {"name": "ZrNCl", "formula": "ZrNCl", "structure_type": "like β-ZrNCl", "edges_against_the_facing_vacuum_eV": {"r2SCAN": {"valence": -6.923, "conduction": -4.716}, "HSE06": {"valence": -7.365, "conduction": -4.481}, "HSE06_with_spin_orbit_shift": {"valence": -7.365, "conduction": -4.483}}, "edges_in_this_cell's_zone": ["Γ", "K"], "gap_eV": 2.881, "least_direct_gap_eV": 3.187, "vacuum_rise_from_far_to_facing_side_eV": -0.0, "before_relaxing": {"symbols": ["Cl", "Zr", "N", "N", "Zr", "Cl"], "cell": [[3.62, 0.0, 0.0], [-1.81, 3.135012, 0.0], [0.0, 0.0, 20.143708]], "positions": [[1.81, 1.045004, 7.0], [0.0, 0.0, 8.771854], [-0.0, 2.090008, 9.221854], [0.0, 0.0, 10.921854], [-0.0, 2.090008, 11.371854], [1.81, 1.045004, 13.143708]]}, "relaxed": {"symbols": ["Cl", "Zr", "N", "N", "Zr", "Cl"], "cell": [[3.605669, 0.0, 0.0], [-1.802835, 3.122601, 0.0], [0.0, 0.0, 20.232315]], "positions": [[1.802835, 1.040867, 7.0], [0.0, -0.0, 8.803427], [0.0, 2.081734, 9.259078], [0.0, -0.0, 10.973237], [0.0, 2.081734, 11.428889], [1.802835, 1.040867, 13.232315]]}}, "second": {"name": "Sb2Te3", "formula": "Sb2Te3", "structure_type": "five planes, like Bi₂Te₃", "edges_against_the_facing_vacuum_eV": {"r2SCAN": {"valence": -5.108, "conduction": -4.169}, "HSE06": {"valence": -5.252, "conduction": -4.156}, "HSE06_with_spin_orbit_shift": {"valence": -5.186, "conduction": -4.468}}, "edges_in_this_cell's_zone": ["0.35 Å⁻¹ from Γ", "Γ"], "gap_eV": 0.718, "least_direct_gap_eV": 0.953, "vacuum_rise_from_far_to_facing_side_eV": 0.0, "before_relaxing": {"symbols": ["Te", "Sb", "Te", "Sb", "Te"], "cell": [[4.245, 0.0, 0.0], [-2.1225, 3.676278, 0.0], [0.0, 0.0, 19.66]], "positions": [[0.0, 0.0, 7.0], [0.0, 2.450852, 8.415], [2.1225, 1.225426, 9.83], [0.0, 0.0, 11.245], [0.0, 2.450852, 12.66]]}, "relaxed": {"symbols": ["Te", "Sb", "Te", "Sb", "Te"], "cell": [[4.262789, 0.0, 0.0], [-2.131394, 3.691684, 0.0], [0.0, 0.0, 21.381159]], "positions": [[0.0, 0.0, 7.0], [0.0, 2.461122, 8.701821], [2.131394, 1.230561, 10.690579], [-0.0, 0.0, 12.679337], [0.0, 2.461122, 14.381159]]}}, "alignment": "type II, with electrons in ZrNCl and holes in Sb₂Te₃, 0.65 eV apart", "barriers_from_first_into_second_eV": {"electron": 0.069, "hole": -2.233}, "stack": {"principal_strains": [[0.012, 0.012], [-0.0116, -0.0116]], "spacing_A": 3.554, "rigid_binding_meV_per_A2": 12.61, "rise_of_second_sheet_by_the_dipole_eV": 0.054, "before_relaxing": {"symbols": ["Cl", "Zr", "N", "N", "Zr", "Cl", "Cl", "Zr", "N", "N", "Zr", "Cl", "Cl", "Zr", "N", "N", "Zr", "Cl", "Cl", "Zr", "N", "N", "Zr", "Cl", "Te", "Sb", "Te", "Sb", "Te", "Te", "Sb", "Te", "Sb", "Te", "Te", "Sb", "Te", "Sb", "Te"], "cell": [[7.29786, 0.0, 0.0], [-3.64893, 6.320132, 0.0], [0.0, 0.0, 31.042474]], "positions": [[1.824466, 1.053355, 7.0], [0.0, 0.0, 8.803427], [0.0, 2.106711, 9.259078], [0.0, 0.0, 10.973237], [0.0, 2.106711, 11.428889], [1.824466, 1.053355, 13.232315], [1e-06, 4.213421, 7.0], [-1.824465, 3.160066, 8.803427], [-1.824465, 5.266777, 9.259078], [-1.824465, 3.160066, 10.973237], [-1.824465, 5.266777, 11.428889], [1e-06, 4.213421, 13.232315], [5.473396, 1.053355, 7.0], [3.64893, 0.0, 8.803427], [3.64893, 2.106711, 9.259078], [3.64893, 0.0, 10.973237], [3.64893, 2.106711, 11.428889], [5.473396, 1.053355, 13.232315], [3.648931, 4.213421, 7.0], [1.824465, 3.160066, 8.803427], [1.824465, 5.266777, 9.259078], [1.824465, 3.160066, 10.973237], [1.824465, 5.266777, 11.428889], [3.648931, 4.213421, 13.232315], [3.95893, 2.276711, 24.042474], [2.742621, 0.17, 22.340653], [1.526311, 2.276711, 20.351895], [3.95893, 2.276711, 18.363137], [2.742621, 0.17, 16.661315], [0.31, 4.383421, 24.042474], [-0.906309, 2.276711, 22.340653], [-2.122619, 4.383421, 20.351895], [0.31, 4.383421, 18.363137], [-0.906309, 2.276711, 16.661315], [0.31, 0.17, 24.042474], [2.742621, 4.383422, 22.340653], [5.175241, 0.17, 20.351895], [0.31, 0.17, 18.363137], [2.742621, 4.383422, 16.661315]]}, "relaxed": {"symbols": ["Cl", "Zr", "N", "N", "Zr", "Cl", "Cl", "Zr", "N", "N", "Zr", "Cl", "Cl", "Zr", "N", "N", "Zr", "Cl", "Cl", "Zr", "N", "N", "Zr", "Cl", "Te", "Sb", "Te", "Sb", "Te", "Te", "Sb", "Te", "Sb", "Te", "Te", "Sb", "Te", "Sb", "Te"], "cell": [[7.29786, 0.0, 0.0], [-3.64893, 6.320132, 0.0], [0.0, 0.0, 31.145447]], "positions": [[1.824696, 1.053246, 7.000018], [-0.000145, 0.000167, 8.785935], [0.000472, 2.10656, 9.230137], [-0.000484, 0.000341, 10.934615], [0.000179, 2.106717, 11.378886], [1.817565, 1.059504, 13.161195], [-1.4e-05, 4.213391, 7.0], [-1.823779, 3.159778, 8.786009], [-1.824618, 5.26645, 9.230266], [-1.822612, 3.159201, 10.93478], [-1.824329, 5.266504, 11.377195], [0.00149, 4.214794, 13.173423], [5.473366, 1.053428, 7.000031], [3.648931, -0.000219, 8.785885], [3.649066, 2.106724, 9.230535], [3.648424, -0.000493, 10.935072], [3.649078, 2.106577, 11.376713], [5.4693, 1.046901, 13.166479], [3.648838, 4.213315, 7.000023], [1.824182, 3.160185, 8.785955], [1.824162, 5.267019, 9.230332], [1.823893, 3.160747, 10.934821], [1.82415, 5.266892, 11.378091], [3.658977, 4.21167, 13.153145], [3.958455, 2.276945, 24.144877], [2.741641, 0.170223, 22.427434], [1.527453, 2.275222, 20.431889], [3.95985, 2.275545, 18.437621], [2.749905, 0.16295, 16.716676], [0.309865, 4.383279, 24.145447], [-0.906518, 2.27721, 22.427751], [-2.124857, 4.383718, 20.432316], [0.309906, 4.383572, 18.434165], [-0.902175, 2.282101, 16.713118], [0.31036, 0.170072, 24.145136], [2.74309, 4.38324, 22.426971], [5.17574, 0.17151, 20.43068], [0.309055, 0.171323, 18.436827], [2.731412, 4.385675, 16.722944]]}}, "notes_on_the_results": {"warnings": ["One barrier is too near zero for this method to settle the type of alignment."]}, "run_times": ["r²SCAN+rVV10 relaxation of a free sheet in VASP, on 9×9 k-points (6 atoms): 599 s on 16 vCPUs (AMD EPYC).", "r²SCAN and HSE06 bands of a free sheet in VASP, on 18×18 k-points (6 atoms): 616 s on 16 vCPUs (AMD EPYC).", "r²SCAN bands of a free sheet with spin–orbit coupling in VASP, on 36×36 k-points (6 atoms): 454 s on 16 vCPUs (AMD EPYC).", "r²SCAN+rVV10 relaxation of a free sheet in VASP, on 8×8 k-points (5 atoms): 645 s on 16 vCPUs (Intel Xeon).", "r²SCAN and HSE06 bands of a free sheet in VASP, on 12×12 k-points (5 atoms): 214 s on 16 vCPUs (Intel Xeon).", "r²SCAN bands of a free sheet with spin–orbit coupling in VASP, on 24×24 k-points (5 atoms): 425 s on 16 vCPUs (AMD EPYC).", "r²SCAN+rVV10 search for the stack's spacing in VASP, on 3×3 k-points (39 atoms): 3,292 s on 16 vCPUs (AMD EPYC).", "r²SCAN+rVV10 relaxation of the stack in VASP, on 3×3 k-points (39 atoms): 3,561 s on 16 vCPUs (AMD EPYC).", "r²SCAN+rVV10 energy and dipole of the stack in VASP, on 3×3 k-points (39 atoms): 1,170 s on 16 vCPUs (AMD EPYC).", "r²SCAN+rVV10 energy and dipole of the stack's lower sheet in VASP, on 3×3 k-points (24 atoms): 255 s on 16 vCPUs (AMD EPYC).", "r²SCAN+rVV10 energy and dipole of the stack's upper sheet in VASP, on 3×3 k-points (15 atoms): 429 s on 16 vCPUs (Intel Xeon)."]}